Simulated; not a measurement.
{"formula": "Sc3MgRh2", "space_group": "P4/mmm", "property": "electric field gradients and quadrupole couplings", "method": {"name": "r²SCAN", "program": "dft", "known_error": "In our tests on 74 crystals, 83 quadrupole couplings of various elements lay typically 10% from the measured ones, and within 25% four times in five, though small ones can be far off."}, "notes": ["The gradients are for atoms at rest. Vzz is the tensor's principal value of largest size. A coupling is the size of eQVzz/h, for the isotope's tabulated quadrupole moment Q (Stone, IAEA, INDC(NDS)-0833, 2021). A site's number counts its element's sites in the structure's order."], "caution": "Some of these results are doubtful; see the notes after them.", "values": {"sites": {"Sc1": {"Vzz_1e21_V_per_m2": -0.26, "asymmetry": 0.0, "Vzz_axis": "along c", "isotope": "45Sc", "quadrupole_coupling_size_MHz": 1.38, "highest_NQR_line_MHz": 0.295}, "Sc2": {"Vzz_1e21_V_per_m2": 0.93, "asymmetry": 0.0, "Vzz_axis": "along c", "isotope": "45Sc", "quadrupole_coupling_size_MHz": 4.97, "highest_NQR_line_MHz": 1.07}, "Mg": {"Vzz_1e21_V_per_m2": 0.6, "asymmetry": 0.0, "isotope": "25Mg", "quadrupole_coupling_size_MHz": 2.86, "highest_NQR_line_MHz": 0.859}, "Rh": {"Vzz_1e21_V_per_m2": -1.15, "asymmetry": 0.0}}}, "structure": {"cell": {"a": 3.241, "c": 10.76}, "sites": [["Sc", "1a", 0, 0, 0], ["Sc", "2g", 0, 0, 0.2943], ["Mg", "1d", 0.5, 0.5, 0.5], ["Rh", "2h", 0.5, 0.5, 0.1528]], "relaxed_in": "r²SCAN", "starting_structure": "a calculated one, made by putting other elements into a structure from the Materials Project or the Crystallography Open Database and relaxing it with the learned potential PET-OMat"}, "ground_state": {"method": "r²SCAN", "program": "dft", "energy_above_hull_meV_per_atom": 4, "magnetic_order": "none"}, "notes_on_the_results": {"notes": ["At Mg and Rh, a coarser mesh of k-points may change the gradient by up to a quarter, or by 0.04 × 10²¹ V/m² where it is small."]}, "run_times": {"this_property": ["r²SCAN single point with electric field gradients (6 atoms, 3,380 k-points): 9 s on 16 vCPUs (AMD EPYC).", "r²SCAN single point with electric field gradients (6 atoms, 1,568 k-points): 17 s on 4 vCPUs (AMD EPYC).", "Together these used 3.5 vCPU-minutes."]}}